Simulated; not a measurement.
{"formula": "Ca4AuSn3", "space_group": "Pmm2", "property": "relaxed structure and formation energy", "method": {"name": "r²SCAN", "program": "dft", "known_error": "On alloys and other crystals with few anions or none in our tests, it missed measured formation enthalpies by 0.05 eV per atom and volumes by 1.5% on average. Its competing phases and elements may have used any of our builds. Put on one zero, their energies agreed within 0.13 meV per atom in nine of ten, but about one magnetic run in fifty ended in another state."}, "notes": ["A learned potential took the relaxation's first steps, and DFT finished it. No distortion of lower symmetry was looked for, except any that an order of spins or orbitals brings, so the crystal may be unstable against one.", "The values with spin–orbit coupling rest on a further run, with no atom moved. All the others leave it out.", "The hull is built from a list of measured and predicted phases of these elements, in the same method. Most of those were relaxed by a learned potential and then loosely by DFT, which in a few left the potential's cell as it was.", "In our tests the cohesive energies of 22 transition metals missed by 0.4 eV per atom on average, and a compound carries its elements' errors in proportion.", "The states at the Fermi level are averaged over about 0.1 eV.", "A label such as Ca1 counts that element's sites, in the structure's order.", "The formation energy is relative to fcc Ca, fcc Au and grey Sn.", "r²SCAN puts grey tin, the reference for Sn, about 0.1 eV per atom too far below white tin, the metal (against the real difference in Mehl et al., arXiv:2010.07168). So a metal's formation energy can be about 0.1 eV too high for each Sn atom, as our fit to measured intermetallics also finds, with a wide scatter. That changes its energy above the hull only where elemental Sn is a competing phase."], "structure": {"cell": {"a": 4.409, "b": 4.679, "c": 11.381}, "sites": [["Ca", "1a", 0, 0, 0], ["Ca", "1b", 0, 0.5, 0.4765], ["Ca", "1c", 0.5, 0, 0.7082], ["Ca", "1d", 0.5, 0.5, 0.2147], ["Au", "1a", 0, 0, 0.2697], ["Sn", "1b", 0, 0.5, 0.7656], ["Sn", "1c", 0.5, 0, 0.4226], ["Sn", "1d", 0.5, 0.5, 0.9305]], "relaxed_in": "r²SCAN", "before_relaxation": {"source": "a calculated one from the Alexandria database", "space_group": "Pmm2", "cell": {"a": 4.49, "b": 4.591, "c": 11.483}, "sites": [["Ca", "1a", 0, 0, 0], ["Ca", "1b", 0, 0.5, 0.4783], ["Ca", "1c", 0.5, 0, 0.7091], ["Ca", "1d", 0.5, 0.5, 0.2136], ["Au", "1a", 0, 0, 0.2693], ["Sn", "1b", 0, 0.5, 0.7665], ["Sn", "1c", 0.5, 0, 0.4259], ["Sn", "1d", 0.5, 0.5, 0.9314]]}}, "values": {"formation_energy_eV_per_atom": -0.725, "energy_above_hull_meV_per_atom": 52, "cohesive_energy_eV_per_atom": 3.42, "band_gap_eV": 0.0, "states_at_fermi_level_per_eV_per_atom": 0.58, "unenhanced_sommerfeld_coefficient_mJ_per_K2_per_mol_of_atoms": 1.37, "density_g_per_cm3": 5.05, "volume_Å3_per_atom": 29.35, "magnetic_order": "none", "formation_energy_with_spin_orbit_eV_per_atom": -0.734, "band_gap_with_spin_orbit_eV": 0.0, "states_at_fermi_level_with_spin_orbit_per_eV_per_atom": 0.53, "dimensions_of_bonding": 3, "is_polar": true, "nearest_neighbours_Å": {"Au–Sn": 2.81, "Sn–Sn": 2.9, "Ca–Au": 3.07, "Ca–Sn": 3.23}, "neighbours": {"Ca1": "1 Au at 3.07 Å, 6 Sn (4 at 3.31 and 2 at 3.55 Å) and 6 Ca (2 at 3.99 and 4 at 4.04 Å)", "Ca2": "5 Sn (4 at 3.27 and 1 at 3.29 Å), 2 Au at 3.32 Å and 2 Ca at 3.71 Å", "Ca3": "7 Sn (1 at 3.25, 4 at 3.28 and 2 at 3.45 Å)", "Ca4": "3 Sn (1 at 3.23 and 2 at 3.33 Å), 4 Au at 3.27 Å and 6 Ca (2 at 3.71 and 4 at 4.04 Å)", "Au": "2 Sn at 2.81 Å and 7 Ca (1 at 3.07, 4 at 3.27 and 2 at 3.32 Å)", "Sn1 and Sn3": "2 Sn at 2.90 Å (99° apart) and 7 Ca at 3.23 to 3.55 Å", "Sn2": "2 Au at 2.81 Å (103° apart) and 7 Ca (1 at 3.25, 4 at 3.27 and 2 at 3.33 Å)"}, "lowest_mixture_of_other_formulas": [{"formula": "CaSn", "space_group": "Cmcm", "share_of_atoms": 0.583, "formation_energy_eV_per_atom": -0.75, "structure_is_from": "the Materials Project"}, {"formula": "Ca3Au3Sn", "space_group": "Pnma", "share_of_atoms": 0.292, "formation_energy_eV_per_atom": -0.839, "structure_is_by_analogy": true}, {"formula": "Ca2Sn", "space_group": "Pnma", "share_of_atoms": 0.125, "formation_energy_eV_per_atom": -0.766, "structure_is_from": "the Materials Project"}], "energy_above_that_mixture_meV_per_atom": 52}, "notes_on_the_results": {"notes": ["Another structure of this formula, one from Alexandria in space group P4/mmm, lies 1 meV per atom below the crystal, which counts as a tie, and its volume is about 9% smaller.", "The relaxation ended with a net 0.21 μB in its cell of 8 atoms, which counts as only a trace, so the final run had no spin."]}, "run_times": {"relaxation_and_ground_state": ["The learned potential PET-MAD, first guess at the structure, which DFT may not use (8 atoms): 19 s on 4 vCPUs (AMD EPYC).", "r²SCAN single point, 4 runs (8 atoms): from 18 s (128 k-points, light settings) to 41 s (384 k-points) on 4 vCPUs (Intel Xeon), summing to 1.8 min.", "r²SCAN relaxation, 2 runs (8 atoms, 168 k-points, spin-polarised, 8 steps): 26 to 64 s each on 16 vCPUs.", "r²SCAN single point with band energies (8 atoms, 196 k-points, bands at 186 k-points): 14 s on 16 vCPUs (Intel Xeon).", "r²SCAN single point with density of states (8 atoms, 108 k-points, 864-point k-mesh for the density of states): 28 s on 16 vCPUs (Intel Xeon).", "r²SCAN+SOC single point with density of states (8 atoms, 108 k-points, 864-point k-mesh for the density of states): 73 s on 16 vCPUs (Intel Xeon).", "Together these used 63 vCPU-minutes."]}}